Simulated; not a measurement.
{"formula": "CrNb3S6", "space_group": "P6_322", "property": "surface energy and work function", "of": {"face": "(1 0 -1 0)", "terminations": ["Nb2S4, with CrNb2S4 at 1.67 Å beneath it as cut", "CrNb2S4, with CrNb2S4 at 1.67 Å beneath it as cut"]}, "method": {"name": "r²SCAN on a slab", "program": "dft", "known_error": "In our r²SCAN tests on four faces of Fe and Ni, work functions were 0.25 to 1.0 eV too low, and Fe's mean surface energy matched measurement; other magnets' are untested."}, "notes": ["Those differ slightly, which adds to the error of any difference between the runs, and can by itself fail a check.", "The slab was started in the crystal's magnetic order, and no other was tried at the face.", "The surface stress is rough: in our test on one face of a metal, it went from 0.8 to 1.9 N/m with the mesh and the thickness.", "The moments are sizes, for each element's outermost atoms, however deep those lie. Each is within a sphere whose radius is about 0.4 of its atom's shortest bond, so a change in that bond at the face changes the value by that alone.", "The slab's two sides differ, so its energy and stress are their means, and any pair of numbers is in the order of the terminations.", "The slab is bare and stoichiometric. A learned potential (PET-OMat) chose its cut and starting positions, from which r²SCAN relaxed it, with its middle held. A reconstruction may have been missed, and no other thickness was tried.", "The remaining notes are on the crystal's structure and ground state.", "Without a U, r²SCAN can turn an insulating sulfide or selenide with moments into a metal, as r²SCAN did GaV₄S₈ in our tests, though most such metals had no gap in HSE06 either.", "r²SCAN can give a metal moments that are too large, or that the real one lacks, and can choose the wrong order."], "values": {"mean_surface_energy_J_per_m2": 1.56, "work_function_eV": [4.36, 4.29], "mean_tensile_surface_stress_averaged_over_directions_N_per_m": 0.1, "outer_atoms_move_out_from_slab_middle_A": [{"S": 0.05, "Nb": -0.25}, {"S": 0.12, "Cr": -0.24, "Nb": -0.25}], "moment_within_spheres_of_topmost_atoms_μB": [{"Cr": 2.66}, {"Cr": 3.15}], "their_moment_within_spheres_in_the_crystal_μB": [{"Cr": 2.84}, {"Cr": 2.84}]}, "structure": {"cell": {"a": 5.786, "c": 12.206}, "sites": [["Cr", "2c", "1/3", "2/3", 0.25], ["Nb", "2a", 0, 0, 0], ["Nb", "4f", "1/3", "2/3", 0.5036], ["S", "12i", 0.0035, 0.3349, 0.1288]], "relaxed_in": "r²SCAN", "starting_structure": "a calculated one from the Materials Project", "slab": {"atoms": 60, "thickness_A": 15.0, "surface_cell": {"a": 5.79, "b": 12.21, "gamma": 90.0}}}, "ground_state": {"method": "r²SCAN", "program": "dft", "energy_above_hull_meV_per_atom": 0, "magnetic_order": "ferromagnetic"}, "notes_on_the_results": {"notes": ["The cut breaks 11.3 Nb–Nb (3.34 Å), 11.3 Nb–S (2.47 to 2.51 Å) and 2.8 Cr–S (2.42 Å) bonds per nm², for the two new faces together.", "Another cut of this face gives 1.53 J/m²."]}, "run_times": {"this_property": ["The learned potential PET-OMat, first guess at the structure, which DFT may not use (20 atoms): 10 s on 4 vCPUs (Intel Xeon).", "The learned potential PET-OMat, screening and relaxations of candidate slabs, 4 runs: from 46 s (at most 96 atoms, 1 face) to 3.1 min (at most 96 atoms, 8 faces) on 16 vCPUs, summing to 6.5 min.", "r²SCAN relaxation in a fixed cell, 4 runs (spin-polarised, cell with vacuum): from 26 s (20 atoms, 49 k-points, 4 steps) to 3.4 min (60 atoms, 21 k-points, 7 steps) on 16 vCPUs (AMD EPYC), summing to 8.7 min.", "r²SCAN single point, 10 runs (spin-polarised): from 43 s (20 atoms, 100 k-points, cell with vacuum) to 7.7 min (60 atoms, 40 k-points, cell with vacuum) on 16 vCPUs (AMD EPYC), summing to 34 min.", "r²SCAN relaxation in a fixed cell, 2 runs (60 atoms, 21 k-points, spin-polarised, cell with vacuum): 45 min (6 steps) and 79 min (8 steps) on 16 vCPUs (AMD EPYC).", "Together these used 46 vCPU-hours.", "These runs were for 6 cuts of its faces together."]}}